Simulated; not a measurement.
{"formula": "HfTiMnCo", "space_group": "P4mm", "property": "orbital make-up of the electronic states", "method": {"name": "r²SCAN, with Löwdin's projections of the states", "program": "our DFT code", "known_error": "In our tests on 61 crystals, our DFT code and VASP agreed within 0.05 eV on a centre and 1 point on a share nine times in ten, but another choice of orbitals often changes a share by 10 to 60% of itself, and typically moves a centre by 0.1 eV, or by 0.3 for an early metal's d and 0.7 for a metal's p."}, "notes": ["Our DFT code projects the states on free atoms' orbitals, made orthogonal by Löwdin's method, and our own script averages over energy, so counts and shares are approximate.", "A shell's centre is the mean energy of the middle 80% of its filled states, over all its element's atoms, and its marks are the means around their 10% and 90% points. Its count includes its share of the bonds, so a formally empty shell has one too.", "Energies are from the Fermi level, and states are counted down to −12 eV, or −17 for Hf 5d and Ti 3d. A shell may have gaps between its marks, so its centre is a mean and needn't be a level. Weight in a distant band can pull a mark far out, and the centre too.", "Densities of states are of both spins, and are converged to about 5%, except beside narrow peaks and in dips. Those at the Fermi level are averaged over about 0.1 eV, so beside a steep edge they take in its tail.", "The rest of the states lies in shells that aren't named, such as most elements' outer s, or in no orbital, as between the atoms. Most metals' empty p shells aren't projected on, so their neighbours' counts and shares take in part of that weight.", "These states are calculated without spin–orbit coupling, which would split Hf 5d.", "The remaining notes are on the crystal's structure and ground state.", "r²SCAN puts the magnetic metals Cr, Fe and Co too low in energy beside many of their compounds, so one that has been made can seem unstable, most of all where that element is among its competing phases.", "r²SCAN can give a metal moments that are too large, or that the real one lacks, and can choose the wrong order."], "structure": {"cell": {"a": 3.07, "c": 6.083}, "sites": [["Hf", "1a", 0, 0, 0], ["Ti", "1a", 0, 0, 0.488], ["Mn", "1b", 0.5, 0.5, 0.2607], ["Co", "1b", 0.5, 0.5, 0.7347]], "relaxed_in": "r²SCAN", "starting_structure": "a calculated one from the Alexandria database"}, "values": {"filled_shells": {"Hf 5d": {"electrons_per_atom": 3.2, "centre_eV": -2.37, "lower_mark_eV": -4.1, "upper_mark_eV": -0.8}, "Ti 3d": {"electrons_per_atom": 2.9, "centre_eV": -1.87, "lower_mark_eV": -3.5, "upper_mark_eV": -0.7}, "Mn 3d": {"electrons_per_atom": 6.0, "centre_eV": -1.26, "lower_mark_eV": -2.8, "upper_mark_eV": -0.4}, "Co 3d": {"electrons_per_atom": 7.8, "centre_eV": -2.22, "lower_mark_eV": -3.5, "upper_mark_eV": -1.1}}, "states_at_the_fermi_level_per_eV_per_atom": 0.28, "mean_states_per_eV_per_atom_in_ranges_from_the_fermi_level": {"−1.5 to 0 eV": 1.44, "−0.3 to 0 eV": 0.46, "0 to 0.3 eV": 0.26, "0 to 1.5 eV": 0.64}, "shares_at_the_fermi_level_percent": {"Mn 3d": 23, "Ti 3d": 20, "Hf 5d": 18, "Co 3d": 13, "the rest": 26}, "states_at_the_fermi_level_per_eV_per_atom_of_its_element": {"Hf 5d": 0.21, "Ti 3d": 0.23, "Mn 3d": 0.26, "Co 3d": 0.15}}, "ground_state": {"method": "r²SCAN", "program": "our DFT code", "energy_above_hull_meV_per_atom": 61, "magnetic_order": "antiferromagnetic"}, "notes_on_the_results": {"notes": ["Within 1.5 eV of the Fermi level the density of states, per eV and atom and averaged over about 0.1 eV, is highest (2.19) at −1.30 eV. It stays above half of that from −2.68 to −0.38 eV, which reaches beyond those 1.5 eV. Within 1.5 eV of the Fermi level it is lowest (0.25) at +0.25 eV."]}, "run_times": {"this_property": ["Our DFT code, r²SCAN single point with density of states (8 atoms, 432 k-points, 2,646-point k-mesh for the density of states, spin-polarised): 44 s on 16 vCPUs (AMD EPYC)."]}}